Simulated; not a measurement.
{"formula": "RbNp(PO4)2", "space_group": "C2/m", "property": "Mössbauer parameters", "of": {"nucleus": "237Np"}, "method": {"name": "r²SCAN", "program": "dft", "known_error": "In our tests its isomer shifts missed 6 measured ones by 6 mm/s on average, of a range of 92."}, "notes": ["The parameters are for atoms at rest. They are calculated with harder PAW data than usual. Velocities are for the γ ray of 59.54 keV. They are calculated without the U, on the structure and in the magnetic order that r²SCAN+U gave. The coupling is eQVzz, for the ground level's tabulated quadrupole moment Q of +3886 mb (Stone, IAEA, INDC(NDS)-0833, 2021).", "The isomer shift is against NpAl₂, from the density at the nucleus by a straight line that is fitted to the measured shifts of 6 sites. So few sites, of which only one is in a metal, make the known error itself unsure. The one of Np(VI) was missed by 16 mm/s when it was left out of the fit. We haven't compared this nucleus's calculated couplings with measured ones.", "Spin–orbit coupling is left out, which can move the gradients at and beside Np. In our tests it moved some heavy elements' by next to nothing, and Bi's in Bi₂Se₃ by over half.", "The gradients are those of the magnetic state, whose order, uneven filling of the orbitals or slight distortion can give a site a gradient or an asymmetry that the structure's symmetry forbids.", "The remaining notes are on the crystal's structure and ground state.", "The ground state's moments on neptunium are the spins alone, without the orbital moments that spin–orbit coupling brings. The real moments on neptunium, and their order, may be quite different, or they may vanish.", "With spin–orbit coupling a gap in r²SCAN+U is usually too narrow, so it needn't be nearer the real one than the gap without.", "r²SCAN+U can choose the wrong magnetic order, or give one to a crystal that really has none."], "caution": "The crystal's structure or ground state is in some doubt; see the notes after the results.", "structure": {"cell": {"a": 8.736, "b": 5.517, "c": 8.51, "beta": 94.64}, "sites": [["Rb", "2a", 0, 0, 0], ["Np", "2c", 0, 0, 0.5], ["P", "4i", 0.3658, 0, 0.7107], ["O", "4i", 0.2333, 0, 0.5717], ["O", "4i", 0.3087, 0, 0.8693], ["O", "8j", 0.0355, 0.2733, 0.3226]], "relaxed_in": "r²SCAN+U (U = 1 eV on Np)", "starting_structure": "a calculated one from the Alexandria database"}, "values": {"sites": {"Np": {"isomer_shift_mm_per_s": -36, "quadrupole_coupling_mm_per_s": null}}}, "ground_state": {"method": "r²SCAN+U", "program": "dft", "energy_above_hull_meV_per_atom": 33, "magnetic_order": "ferromagnetic", "kind_of_order_is_decided_in_this_method": false}, "notes_on_the_results": {"notes": ["At Np the calculation gives a quadrupole coupling eQVzz of +23.44 mm/s, from Vzz = +12.0 at 37° to its shortest bond (to O) and η = 0.13, with Vzz in 10²¹ V/m².", "No quadrupole coupling is given as a value, since the f shell may be partly filled, and this calculation can't be relied on for which of its orbitals are filled.", "No hyperfine field is given, since at Np it usually comes mostly from the 5f electrons' orbital moment, which needs spin–orbit coupling.", "The remaining notes are on the crystal's structure and ground state.", "The magnetic order is undecided, since the lowest states are too close to rank with confidence.", "The electrons with a U may settle in several states, and this is the lowest that a search found in this cell."]}, "run_times": {"this_property": ["r²SCAN single point (12 atoms, 48 k-points, spin-polarised): 39 s on 4 vCPUs (Intel Xeon).", "r²SCAN single point (12 atoms, 196 k-points, spin-polarised): 31 s on 16 vCPUs (Intel Xeon).", "r²SCAN single point with electric field gradients (12 atoms, 196 k-points, spin-polarised, 800 eV cutoff): 50 s on 16 vCPUs (Intel Xeon).", "Together these used 24 vCPU-minutes."]}}